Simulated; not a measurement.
{"formula": "YMnGe3", "space_group": "P6_3/mmc", "property": "electric field gradients and quadrupole couplings", "method": {"name": "r²SCAN", "program": "dft", "known_error": "In our tests on 74 crystals, none a known magnet or with a U, 83 quadrupole couplings lay typically 10% from the measured ones, but small ones can be far off, and in four salts with nearly degenerate d orbitals Fe's Mössbauer splittings were mostly 1.6 to 3 times too large."}, "notes": ["The gradients are for atoms at rest. Vzz is the tensor's principal value of largest size. A coupling is the size of eQVzz/h, for the isotope's tabulated quadrupole moment Q (Stone, IAEA, INDC(NDS)-0833, 2021).", "The gradients are those of the magnetic state, whose order, uneven filling of the orbitals or slight distortion can give a site a gradient or an asymmetry that the structure's symmetry forbids. Where it makes a site's atoms differ, the largest is given. An NQR line leaves out the hyperfine field of that order, which would split it.", "The remaining notes are on the crystal's structure and ground state.", "r²SCAN can give a metal moments that are too large, or that the real one lacks, and can choose the wrong order."], "caution": "Some of these results are doubtful; see the notes after them.", "structure": {"cell": {"a": 6.108, "c": 5.788}, "sites": [["Y", "2c", "1/3", "2/3", 0.25], ["Mn", "2a", 0, 0, 0], ["Ge", "6h", 0.8047, 0.6094, 0.25]], "relaxed_in": "r²SCAN", "starting_structure": "a calculated one from the Alexandria database"}, "values": {"sites": {"Y": {"Vzz_1e21_V_per_m2": 0.69, "asymmetry": 0.0}, "Mn": {"Vzz_1e21_V_per_m2": -2.7, "asymmetry": 0.0, "Vzz_axis": "along c", "isotope": "55Mn", "quadrupole_coupling_size_MHz": 21.5, "highest_NQR_line_MHz": 6.46}, "Ge": {"Vzz_1e21_V_per_m2": -1.27, "asymmetry": 0.55, "isotope": "73Ge", "quadrupole_coupling_size_MHz": 6.0, "highest_NQR_line_MHz": 0.974}}}, "ground_state": {"method": "r²SCAN", "program": "dft", "energy_above_hull_meV_per_atom": 116, "magnetic_order": "ferromagnetic"}, "notes_on_the_results": {"notes": ["By Löwdin's projections, Mn's d orbitals hold 5.79 electrons, and dxy + dx²−y² − (dxz + dyz)/2 − dz² is −0.12, with z along the axis of Vzz. These counts move charge from anions to cations, so they compare only between sites with like neighbours, and to about 0.03 electron. A positive imbalance makes Vzz more positive, but uneven p orbitals, which aren't counted, often outweigh it.", "At Y and Ge, a coarser mesh of k-points may change the gradient by up to a quarter, or by 0.04 × 10²¹ V/m² where it is small."]}, "run_times": {"this_property": ["r²SCAN single point with electric field gradients, 2 runs (10 atoms, spin-polarised): 51 s (11×11×11 k-mesh) and 82 s (14×14×14 k-mesh) on 16 vCPUs (Intel Xeon).", "r²SCAN single point (10 atoms, 576 k-points, spin-polarised): 1.9 min on 4 vCPUs (Intel Xeon).", "Together these used 43 vCPU-minutes."]}}